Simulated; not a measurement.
{"title": "O in place of P, by its depth in H-covered InP(001)-2×2", "sort": "surface segregation", "process": "epitaxy on InP from the vapour, or its doping, pretreatment or contamination", "equation": "O (deep) + P (shallow) → O (shallow) + P (deep)", "surface": "H-covered InP(001)-2×2: rows of P dimers. One atom of each dimer bears H.", "series": [{"series": "surface segregation, as the dopant changes (its sublattice: anion sites; crystal: InP; face: (001)-2×2; cover: H)", "what_changes": "the dopant", "here": "O"}, {"series": "surface segregation, as the crystal changes (dopant: O; its sublattice: anion sites; face: (001)-2×2; cover: H)", "what_changes": "the crystal", "here": "InP"}], "method": {"slab": "The slab has 15 atomic layers, and was built at the bulk's r²SCAN+rVV10 lattice constants. Its lowest two layers are held, as is the underside's ending of H on three dangling bonds in four. The top's reconstruction and cover were chosen, and weren't tested against others. The dopant was relaxed from the lattice's sites, and from those with four neighbours in the lattice also with one bond stretched. No other form, such as an interstitial, was searched for. For this record DFT relaxed all but the 28 held atoms of the slab's 136 (In₅₆P₆₃H₁₆O), in a periodic cell of 11.77 by 11.77 Å at 90° (1.39 nm²) that is 35 Å high.", "dft": "Plane-wave PAW DFT in our DFT code, with a cutoff of 540 eV (around which the plane waves fade out), a 2×2 mesh of k-points shifted from Γ by 0.5 and 0.5 of a step, Gaussian smearing of 0.02 eV and a dipole correction. Structures were converged on r²SCAN+rVV10's own forces, to 0.03 eV/Å unless a doubt says otherwise, by our optimiser, in which a learned potential only chooses the next point. Each energy is then a single point with a search for lower electronic states, magnetic ones included. The values in HSE06-D3(BJ), rev-vdW-DF2 and RPBE are such single points on r²SCAN+rVV10's structures, and not those methods' own minima or saddles. RPBE has no dispersion term, so can put a state that dispersion binds, as it does a large adsorbed molecule, far too high. The values on a finer k-mesh are single points on the same structures.", "search": "Each slab was relaxed by DFT from the built lattice, with no search for rebuilt forms, so a lower form may exist.", "warnings": "The optimiser's points go through the program's interface for dynamics, which can warn of a trajectory's energy whenever the search jumps to an unrelated structure. A real change of electronic state at a given structure shows against its single point, and is then listed as a doubt."}, "known_errors": ["This sort of step missed our check against measurements. Against 6 measured segregation enthalpies on Si(001) and Ge(001), r²SCAN+rVV10 was off by 0.29 eV on average (53% of their mean size), and too low in 4. On the same structures the error was 0.30 eV (53%) in HSE06-D3(BJ), 0.26 eV (47%) in rev-vdW-DF2, 0.28 eV (51%) in RPBE. Of 9 differences over 0.3 eV between those cases, r²SCAN+rVV10 had the right sign in 8, and was off by 0.39 eV (72%) on average. The references are all one laboratory's, from growth that may not have reached equilibrium, and no compound was checked.", "On our structures, mostly of non-metals, VASP's single points repeated 133 of r²SCAN+rVV10's barriers to 0.008 eV on average (1% of their mean size), and 159 reaction energies to 0.012 eV (1%). A finer k-mesh moved such values by under 0.01 eV on average (under 1%), and by 0.17 eV at most.", "Segregation energies can depend more on the k-mesh than that average, where the dopant gives a carrier. A dopant can also give its carrier to the surface's own states, and its energy then needn't have levelled off by the deep reference's layer.", "Energies are electronic ones, extrapolated to no smearing, with no zero-point, thermal or entropy terms and no spin–orbit coupling. They hold for this slab and coverage, and the slab's size wasn't varied for this case."], "doubts": ["Some of these results are doubtful; see the notes after them."], "values": [{"quantity": "segregation energy to the top atomic layer (a covered site)", "definition": "The neutral slab's energy with the O atom there, less that with it in the ninth atomic layer, so it's negative where the shallower site is favoured. There is one O atom to 139 Å² of the face, so neither state is the dilute bulk's. Where a layer has several such sites, the lowest counts. In a covered site the O atom starts bonded to that site's H.", "eV": {"r²SCAN+rVV10": -0.91, "HSE06-D3(BJ)": -1.18, "rev-vdW-DF2": -0.6, "RPBE": -0.82, "r²SCAN+rVV10 on a finer k-mesh": -0.88}, "agreement": "The slab's 3 methods with dispersion agree on the sign, and span 0.58 eV, or 64% of r²SCAN+rVV10's value. RPBE, without dispersion, has the same sign as r²SCAN+rVV10."}, {"quantity": "segregation energy to the top atomic layer (a threefold site next to one anion)", "definition": "As for the value before, at this site.", "eV": {"r²SCAN+rVV10": -0.41, "HSE06-D3(BJ)": -0.56, "rev-vdW-DF2": -0.43, "RPBE": -0.43, "r²SCAN+rVV10 on a finer k-mesh": -0.38}, "agreement": "The slab's 3 methods with dispersion agree on the sign, and span 0.15 eV, or 37% of r²SCAN+rVV10's value. RPBE, without dispersion, has the same sign as r²SCAN+rVV10."}, {"quantity": "segregation energy to the third atomic layer", "definition": "As for the value before, at this site.", "eV": {"r²SCAN+rVV10": -0.6, "HSE06-D3(BJ)": -0.63, "rev-vdW-DF2": -0.54, "RPBE": -0.51, "r²SCAN+rVV10 on a finer k-mesh": -0.6}, "agreement": "The slab's 3 methods with dispersion agree on the sign, and span 0.09 eV, or 15% of r²SCAN+rVV10's value. RPBE, without dispersion, has the same sign as r²SCAN+rVV10."}, {"quantity": "segregation energy to the fifth atomic layer", "definition": "As for the value before, at this site.", "eV": {"r²SCAN+rVV10": -0.07, "HSE06-D3(BJ)": -0.07, "rev-vdW-DF2": -0.07, "RPBE": -0.08, "r²SCAN+rVV10 on a finer k-mesh": -0.06}, "agreement": "The slab's 3 methods with dispersion agree on the sign, and span 0.00 eV. RPBE, without dispersion, has the same sign as r²SCAN+rVV10."}, {"quantity": "segregation energy to the seventh atomic layer", "definition": "As for the value before, at this site.", "eV": {"r²SCAN+rVV10": -0.11, "HSE06-D3(BJ)": -0.12, "rev-vdW-DF2": -0.09, "RPBE": -0.08, "r²SCAN+rVV10 on a finer k-mesh": -0.11}, "agreement": "The slab's 3 methods with dispersion agree on the sign, and span 0.03 eV, or 27% of r²SCAN+rVV10's value. RPBE, without dispersion, has the same sign as r²SCAN+rVV10."}], "states": {"about": "All of these are r²SCAN+rVV10's, unless a key names another method. An atom's number is its place in the cell, and a bonded neighbour is any atom within about 1.3 times the sum of the covalent radii, which at a saddle can be a mere contact. Bader's charges are left out where their basins were doubtful, and on a slab with covalent bonds between like atoms, where their signs can mislead. Löwdin's are on another scale, and are too positive by the electrons that their orbitals miss, as their mean shows. Atoms' moments are Hirshfeld's. A slab's gap and edges are those of the whole thin slab at its k-points, surface states and underside included, so they aren't the material's own. Those points omit Γ, so they can overstate even the slab's gap, and serve only to compare states. The dipole is the whole cell's, and is positive where its positive end is on top.", "each": [{"state": "O in the top atomic layer (a covered site)", "formula": "In₅₆P₆₃H₁₆O", "forms_relaxed_by_dft": 1, "bonded_neighbours_Å": {"O4": "H135 0.97, In14 2.22, In12 2.22"}, "loewdin_charges_e": {"O4": -0.73, "mean of all atoms": 0.03}, "moments_muB": {"cell": 1.0, "P5": 0.79}, "gap_eV": {"r²SCAN+rVV10": 0.87, "HSE06-D3(BJ)": 1.39}, "band_edges_from_the_vacuum_eV": {"r²SCAN+rVV10": {"highest_filled": -5.27, "lowest_empty": -4.39}, "HSE06-D3(BJ)": {"highest_filled": -5.52, "lowest_empty": -4.13}}, "dipole_e_Å": -0.26, "positions_Å": "O4 7.24 4.62 26.79; In12 5.83 3.12 25.98; In14 8.75 6.04 25.98; H135 6.77 5.10 27.49"}, {"state": "O in the top atomic layer (a threefold site next to one anion)", "formula": "In₅₆P₆₃H₁₆O", "forms_relaxed_by_dft": 1, "bonded_neighbours_Å": {"O5": "P4 1.64, In16 2.33, In13 2.34"}, "loewdin_charges_e": {"O5": -0.73, "mean of all atoms": 0.03}, "moments_muB": {"cell": 1.0, "In13": 0.18, "In16": 0.18}, "gap_eV": {"r²SCAN+rVV10": 0.18, "HSE06-D3(BJ)": 0.37}, "band_edges_from_the_vacuum_eV": {"r²SCAN+rVV10": {"highest_filled": -3.95, "lowest_empty": -3.77}, "HSE06-D3(BJ)": {"highest_filled": -3.95, "lowest_empty": -3.57}}, "dipole_e_Å": -0.06, "positions_Å": "P4 6.58 5.29 27.11; O5 5.43 6.44 26.86; In13 3.32 5.85 26.05; In16 6.02 8.55 26.05"}, {"state": "O in the third atomic layer", "formula": "In₅₆P₆₃H₁₆O", "forms_relaxed_by_dft": 4, "bonded_neighbours_Å": {"O19": "In27 2.23, In30 2.23, In13 2.27, In12 2.27"}, "loewdin_charges_e": {"O19": -0.73, "mean of all atoms": 0.03}, "moments_muB": {"cell": 1.0}, "gap_eV": {"r²SCAN+rVV10": 0.11, "HSE06-D3(BJ)": 0.34}, "band_edges_from_the_vacuum_eV": {"r²SCAN+rVV10": {"highest_filled": -4.02, "lowest_empty": -3.91}, "HSE06-D3(BJ)": {"highest_filled": -4.05, "lowest_empty": -3.71}}, "dipole_e_Å": -0.19, "positions_Å": "In12 5.60 3.14 25.72; In13 3.33 5.78 25.72; O19 4.46 4.46 24.25; In27 3.14 3.14 23.04; In30 5.79 5.78 23.04"}, {"state": "O in the fifth atomic layer", "formula": "In₅₆P₆₃H₁₆O", "forms_relaxed_by_dft": 4, "bonded_neighbours_Å": {"O36": "In30 2.25, In46 2.27, In44 2.27, In28 2.37"}, "loewdin_charges_e": {"O36": -0.71, "mean of all atoms": 0.03}, "moments_muB": {"cell": 1.0, "In28": 0.14}, "gap_eV": {"r²SCAN+rVV10": 0.19, "HSE06-D3(BJ)": 0.41}, "band_edges_from_the_vacuum_eV": {"r²SCAN+rVV10": {"highest_filled": -4.34, "lowest_empty": -4.15}, "HSE06-D3(BJ)": {"highest_filled": -4.38, "lowest_empty": -3.97}}, "dipole_e_Å": -0.23, "positions_Å": "In28 8.72 3.15 23.07; In30 6.09 5.78 22.72; O36 7.44 4.43 21.54; In44 6.11 3.09 20.28; In46 8.78 5.76 20.28"}, {"state": "O in the seventh atomic layer", "formula": "In₅₆P₆₃H₁₆O", "forms_relaxed_by_dft": 4, "bonded_neighbours_Å": {"O50": "In42 2.27, In44 2.28, In60 2.28, In58 2.28"}, "loewdin_charges_e": {"O50": -0.72, "mean of all atoms": 0.03}, "moments_muB": {"cell": 1.0}, "gap_eV": {"r²SCAN+rVV10": 0.19, "HSE06-D3(BJ)": 0.42}, "band_edges_from_the_vacuum_eV": {"r²SCAN+rVV10": {"highest_filled": -4.23, "lowest_empty": -4.05}, "HSE06-D3(BJ)": {"highest_filled": -4.27, "lowest_empty": -3.86}}, "dipole_e_Å": -0.19, "positions_Å": "In42 8.70 0.23 19.96; In44 6.10 2.81 19.96; O50 7.40 1.52 18.61; In58 6.08 0.19 17.30; In60 8.73 2.84 17.31"}, {"state": "O in the ninth atomic layer", "formula": "In₅₆P₆₃H₁₆O", "forms_relaxed_by_dft": 4, "bonded_neighbours_Å": {"O68": "In60 2.28, In76 2.29, In78 2.29, In62 2.31"}, "loewdin_charges_e": {"O68": -0.71, "mean of all atoms": 0.03}, "moments_muB": {"cell": 1.0}, "gap_eV": {"r²SCAN+rVV10": 0.19, "HSE06-D3(BJ)": 0.42}, "band_edges_from_the_vacuum_eV": {"r²SCAN+rVV10": {"highest_filled": -4.3, "lowest_empty": -4.11}, "HSE06-D3(BJ)": {"highest_filled": -4.34, "lowest_empty": -3.92}}, "dipole_e_Å": -0.21, "positions_Å": "In60 8.73 3.14 16.98; In62 6.07 5.79 17.06; O68 7.39 4.47 15.70; In76 6.07 3.13 14.40; In78 8.71 5.81 14.40"}]}, "notes_on_the_results": {"doubts": ["The slab is bonded otherwise in the state “O in the top atomic layer (a covered site)” than in “O in the ninth atomic layer” (O4–P5 parted), so the energy between them includes that rebuilding.", "In the state “O in the top atomic layer (a covered site)”, O4–P5 has opened to 3.53 Å, so the dopant doesn't have all of that site's bonds.", "The single point of the state “O in the top atomic layer (a threefold site next to one anion)” has a force of 0.20 eV/Å, where the run that made its structure had 0.03."]}, "run_times": ["r²SCAN+rVV10 relaxation in our DFT code, with the learned potential PET-MAD choosing the steps, 18 runs (136 atoms): 326 to 1,417 s each on 32 vCPUs (AMD EPYC, Intel Xeon).", "r²SCAN+rVV10 single point in our DFT code, with a search for lower electronic states, 18 runs (136 atoms): 182 to 577 s each on 32 vCPUs (AMD EPYC, Intel Xeon).", "rev-vdW-DF2 single point in our DFT code, with a search for lower electronic states, 6 runs (136 atoms): 135 to 846 s each on 32 vCPUs (AMD EPYC, Intel Xeon).", "RPBE single point in our DFT code, with a search for lower electronic states, 6 runs (136 atoms): 133 to 1,143 s each on 32 vCPUs (AMD EPYC, Intel Xeon).", "HSE06-D3(BJ) single point in our DFT code, with a search for lower electronic states, 6 runs (136 atoms): 523 to 1,601 s each on 60 vCPUs (AMD EPYC).", "r²SCAN+rVV10 single point in our DFT code, with a search for lower electronic states, 6 runs (136 atoms): 423 to 2,291 s each on 60 vCPUs (AMD EPYC, Intel Xeon)."]}